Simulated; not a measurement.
{"formula": "TlTaS3", "space_group": "Pnma", "property": "surface energy and band edges", "of": {"face": "(0 0 1)", "termination": "S, with Tl at 0.58 Å beneath it as cut"}, "method": {"name": "r²SCAN on a slab, with HSE06 for the band edges that are marked so", "program": "dft", "known_error": "In our tests on ten faces, ionisation energies were on average 0.4 eV off in HSE06 and 0.8 in r²SCAN, and up to 1.1 and 1.7 too low (MgO), and seven faces' affinities 0.3 and 0.4 eV off on average, and up to 0.9 and 1.2; the surface energy is untested."}, "notes": ["The cut breaks 18.3 Tl–S (3.23 to 3.34 Å) bonds per nm², for the two new faces together.", "The slab is bare and stoichiometric. A learned potential (PET-OMat) chose its cut and starting positions, from which r²SCAN relaxed it, with its middle held. A reconstruction may have been missed."], "caution": "Some of these results are doubtful; see the notes after them.", "values": {"surface_energy_J_per_m2": 0.16, "ionisation_energy_eV": 5.6, "electron_affinity_eV": 4.88, "ionisation_energy_hse06_eV": 5.79, "electron_affinity_hse06_eV": 4.69, "gap_at_face_eV": 0.72, "tensile_surface_stress_averaged_over_directions_N_per_m": 0.1, "outer_atoms_move_out_from_slab_middle_A": {"S": 0.04}}, "structure": {"cell": {"a": 9.34, "b": 3.519, "c": 14.456}, "sites": [["Tl", "4c", 0.0253, 0.25, 0.1726], ["Ta", "4c", 0.3389, 0.25, 0.9305], ["S", "4c", 0.2461, 0.25, 0.7875], ["S", "4c", 0.3082, 0.25, 0.5], ["S", "4c", 0.479, 0.25, 0.0982]], "relaxed_in": "r²SCAN", "starting_structure": "a measured one from the Crystallography Open Database", "slab": {"atoms": 40, "thickness_A": 28.9, "surface_cell": {"a": 3.52, "b": 9.34, "gamma": 90.0}}}, "ground_state": {"method": "r²SCAN", "program": "dft", "energy_above_hull_meV_per_atom": 0, "magnetic_order": "none"}, "notes_on_the_results": {"notes": ["Those differ slightly, which adds to the error of any difference between the runs, and can by itself fail a check.", "The values leave out spin–orbit coupling, which takes the crystal's gap from 0.72 to 0.73 eV, and can move both band edges.", "The remaining notes are on the crystal's structure and ground state.", "Without spin–orbit coupling, a narrow gap in r²SCAN of a compound of Sb, Te, Hg or Tl can be too wide as well as too narrow."]}, "run_times": {"this_property": ["The learned potential PET-OMat, first guess at the structure, which DFT may not use (20 atoms): 12 s on 4 vCPUs (AMD EPYC).", "The learned potential PET-OMat, screening and relaxations of candidate slabs, 3 runs (at most 128 atoms): from 68 s (1 face) to 5.7 min (14 faces) on 16 vCPUs, summing to 9.2 min.", "r²SCAN relaxation in a fixed cell, 8 runs (cell with vacuum, 7 steps): from 23 s (20 atoms, 21 k-points) to 2.8 min (60 atoms, 14 k-points) on 16 vCPUs, summing to 11 min.", "r²SCAN single point, 7 runs: from 22 s (20 atoms, 72 k-points) to 46 s (40 atoms, 5 k-points, cell with vacuum) on 4 vCPUs (Intel Xeon), summing to 3.8 min.", "r²SCAN single point, 8 runs (cell with vacuum): from 27 s (40 atoms, 10 k-points) to 76 s (60 atoms, 16 k-points) on 16 vCPUs (Intel Xeon), summing to 6.0 min.", "r²SCAN single point with band energies, 4 runs (bands at 23 k-points, cell with vacuum): from 72 s (40 atoms, 24 k-points) to 3.5 min (60 atoms, 16 k-points) on 16 vCPUs (Intel Xeon), summing to 8.6 min.", "r²SCAN single point with band energies, 2 runs (20 atoms, bands at 1 k-point): 20 s (32 k-points) and 20 s (48 k-points) on 4 vCPUs (Intel Xeon).", "HSE06 single point with band energies (20 atoms, 32 k-points, bands at 3 k-points): 24 s on 32 vCPUs (Intel Xeon).", "HSE06 single point (20 atoms, 32 k-points): 76 s on 32 vCPUs (AMD EPYC).", "HSE06 single point, 4 runs (cell with vacuum): from 41 s (20 atoms, 10 k-points) to 4.1 min (40 atoms, 10 k-points) on 16 vCPUs (Intel Xeon), summing to 8.8 min.", "Together these used 13 vCPU-hours.", "These runs were for 4 cuts of its faces together."]}}